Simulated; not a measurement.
{"property": "migration barrier, by several methods", "host": "HfSiO4", "host_structure": "zircon-type", "defect": "interstitial K", "charge": 1, "unpaired_electrons": 0, "definition": "The highest point of the lowest path that was found on which the guest can travel without end in at least one direction, counted from the defect's lowest form (a form is a relaxed local minimum), at a fixed charge and spin. As for diffusion in equilibrium, the path needn't pass through that form, though a guest that starts there has to get out of it first. The guest may take a host atom's site while that atom stays beside it (within 3.3 Å for the lowest form, unless the path has a lower one, and about 4.7 Å on the way, or 0.3 Å more in the larger cell). It leaves out the energy to form the defect, and any trapping at others. That path is r²SCAN's, for travel along [0 0 1]. Only this charge was tried. It needn't be the stable one at a given Fermi level.", "in_every_method": "The structures are r²SCAN's, in fixed supercells on the host's r²SCAN lattice, and the other methods' values are at those. A method shares the doubts of those that it builds on. There is no zero-point, thermal or spin–orbit term, and the two functionals have no added dispersion term. The values are for supercells with no spin polarisation, and a state with opposite moments on two parts of the defect can be lower. A charged cell has a uniform background, and no correction, which would nearly cancel in a barrier.", "check_against_measurements": "The only measured barriers of interstitials in oxides were of H, Li and He in TiO₂, SnO₂ and In₂O₃. The methods agreed far better with each other than with those. The search can miss a lower form or path, which no later method would mend, and a measured barrier can include trapping or be along a harder direction.", "methods": [{"method": "r²SCAN", "program": "dft", "how": "Plane-wave PAW DFT, on the host's r²SCAN lattice, with the supercell fixed and all atoms free. Forms were relaxed from many starts and joined by climbing-image elastic bands, in r²SCAN at 420 eV, in 96 sites with one mean-value k-point. The search then went on from its low forms and hops in 324 sites with the Γ point. In all it took 62 relaxations and 40 bands in r²SCAN. r²SCAN's barrier is from single points on the deciding structures, at 520 eV with one mean-value k-point. Those runs were made earlier, and aren't among the times below.", "known_error": "It missed 5 measured barriers in oxides by 0.42 eV on average (at worst 1.16 too low).", "barrier_eV": 0.05}, {"method": "HSE06", "program": "dft", "how": "r²SCAN's value, plus the change from r²SCAN to HSE06 in self-consistent single points, in 96 sites at 520 eV with one mean-value k-point.", "known_error": "It missed 5 measured barriers in oxides by 0.44 eV on average (at worst 1.17 too low).", "barrier_eV": 0.03}, {"method": "RPA+ on r²SCAN's orbitals", "program": "dft", "how": "r²SCAN's value, plus the change from r²SCAN to exact exchange with random-phase correlation and a local short-range correction, evaluated once on r²SCAN's orbitals. That is for the whole cell of 96 sites at 500 eV, without the cores' correlation, at the one k-point (½, ½, 0).", "known_error": "It missed 5 measured barriers in oxides by 0.47 eV on average (at worst 1.16 too low). Another k-point moved its change by up to 0.24 eV in a test with a small gap, and by 0.03 or less in four others.", "barrier_eV": 0.04, "each_run_with_its_scf": ["30.9 minutes on 32 vCPUs, with 26 GiB", "30.0 minutes on 32 vCPUs, with 26 GiB"]}, {"method": "RPA+ on HSE06's orbitals", "program": "dft", "how": "HSE06's value, plus the change from HSE06 to exact exchange with random-phase correlation and a local short-range correction, evaluated once on HSE06's orbitals. That is for the whole cell of 96 sites at 500 eV, without the cores' correlation, at the one k-point (½, ½, 0).", "known_error": "It missed 5 measured barriers in oxides by 0.47 eV on average (at worst 1.16 too low). Other k-points moved its change by up to 0.05 eV in five hops in Si and Ge.", "barrier_eV": 0.04, "each_run_with_its_scf": ["39.0 minutes on 32 vCPUs, with 40 GiB", "40.4 minutes on 32 vCPUs, with 40 GiB"]}, {"method": "CCSD(T) embedded in RPA+", "program": "dft", "how": "The value in RPA+ on HSE06's orbitals, plus the change when coupled cluster with singles, doubles and perturbative triples replaces it for 56 electrons on and around 1 K and 6 O, in the same cell and at the same k-point. It keeps about 8 to 11 virtual natural orbitals for each occupied one, with an MP2 correction for more. The rest of the crystal stays in RPA+.", "known_error": "It missed 5 measured barriers in oxides by 0.46 eV on average (at worst 1.13 too low). A larger region or more virtual orbitals moved it by up to 0.03 eV in five simple closed-shell hops.", "barrier_eV": 0.03, "each_run_with_its_scf_and_rpa": ["81.4 minutes on 32 vCPUs, with 40 GiB", "80.9 minutes on 32 vCPUs, with 40 GiB"]}], "warnings_in_those_runs": {"correlation_precision": "With these settings, the correlated method runs partly below double precision."}, "structures": {"about": "r²SCAN's places in the smaller cell, in Å, of the atoms near the change, at the minimum and then at the saddle, where like atoms are paired by nearness. The saddle needn't lie beside the minimum, so the arrows needn't show a single hop, and an atom's periodic image may be nearer to the guest than the place that is shown. A star marks CCSD(T)'s region.", "unit_cell_ang": [[6.582, 0.0, 0.0], [0.0, 6.582, 0.0], [0.0, 0.0, 5.971]], "supercell_ang": [[-6.582, 6.582, 5.971], [6.582, -6.582, 5.971], [6.582, 6.582, -5.971]], "atoms": ["K* 0.00 0.00 0.00 → 0.03 -0.07 -0.73", "O* 2.14 -0.43 -0.44 → 2.17 -0.52 -0.43", "O* -1.92 -0.53 -1.03 → -2.10 -0.52 -1.02", "O* -0.43 2.14 0.48 → -0.41 1.89 0.44", "O* -0.53 -1.90 1.07 → -0.48 -1.64 1.02", "O* 0.47 1.66 -1.83 → 0.48 1.89 -1.90", "O* 0.47 -1.53 -2.41 → 0.55 -1.64 -2.47", "O 1.64 0.47 1.86 → 1.62 0.48 1.84", "Si -1.82 -1.81 0.02 → -1.82 -1.74 0.04", "Si 1.81 -1.63 -1.48 → 1.89 -1.74 -1.49", "Hf 1.85 1.86 0.02 → 1.81 1.84 0.04", "Hf -1.70 1.80 -1.51 → -1.74 1.84 -1.49", "Si -1.64 1.82 1.52 → -1.62 1.74 1.52", "Hf 1.79 -1.69 1.55 → 1.74 -1.64 1.52", "O -1.54 0.47 2.44 → -1.62 0.47 2.53", "O -1.61 0.49 -3.33 → -1.56 0.48 -3.29", "Hf -1.63 -1.61 -2.96 → -1.67 -1.64 -2.97"]}, "run_times": ["r²SCAN single point, in the DFT code, 2 runs (97 atoms): 12 to 14 s each on 16 vCPUs (AMD EPYC).", "HSE06 single point, in the DFT code, 2 runs (97 atoms): 60 to 64 s each on 16 vCPUs (AMD EPYC).", "RPA+ single point on r²SCAN's orbitals, in the DFT code, 2 runs (97 atoms): 1,801 to 1,852 s each on 32 vCPUs (AMD EPYC).", "RPA+ single point on HSE06's orbitals, in the DFT code, 2 runs (97 atoms): 2,341 to 2,425 s each on 32 vCPUs (AMD EPYC).", "CCSD(T) within RPA+ single point on HSE06's orbitals, in the DFT code, 2 runs (97 atoms): 4,855 to 4,884 s each on 32 vCPUs (AMD EPYC)."]}